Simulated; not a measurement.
{"material": "amorphous Si₅₄Ta₃₉Mg₇ oxide", "family": "silicate, aluminate and oxynitride glasses", "design": {"Al": 0, "Mg": 7, "Sr": 0, "La": 0, "Y": 0, "Sc": 0, "Ta": 39, "Ti": 0, "nitrogen": 0}, "nominal_atomic_percent": {"Si": 17.28, "Ta": 12.48, "Mg": 2.24, "O": 68.0}, "method": "A learned potential (a NEP fitted to r²SCAN) cooled 16 melts of about 400 atoms from 3729 K at 7 K/ps in LAMMPS. Anions were kept from pairing in the melts, and any percentage of N in the name is of the anions. The densities and neighbours are the potential's, at 300 K, over the 16 that stayed amorphous. The mean coordination counts the anions around a cation, which lie within 2.7 Å of Mg, 2.1 Å of Si and 2.6 Å of Ta. The neighbours are counted in the same way. The rest are means over small cells, which the potential quenched faster. r²SCAN in the DFT code relaxed the atoms without spin, in a cell whose volume the potential had set, and HSE06 was run on the result. A gap lies between a cell's highest filled and lowest empty levels at Γ, so tail and defect states count. The formation energy is from the elements' crystals and O₂ and N₂ molecules, with no correction. The quench is many orders of magnitude faster than any real melt's, and the glass has no hydrogen or pores, so a deposited film may be denser or lighter. This composition may crystallise or unmix when it is really melted.", "check_against_measurements": {"summary": "This method's density was compared with 56 measurements on bulk silicate, aluminate and oxynitride glasses, of which 23 were new after the potential's last refit. It was 4% low on average and 11% low at worst, in the only glass with Ta, and a change between two glasses was off by 3.7% (root mean square). Only one glass had Ti, and every one with nitrogen also had Mg, Sr, Sc, Y or La. The number density is the same quantity over the known mean mass, so it has the same errors. No deposited film was compared, and nor was any gap, formation energy or coordination number.", "properties": {"density": {"bar": "met", "least_change_taken_as_resolved": "8%"}, "number density": {"bar": "met", "least_change_taken_as_resolved": "8%"}}}, "density_g_per_cm3": {"mean": 4.189, "standard_error": 0.019}, "atoms_per_nm3": {"mean": 64.904, "standard_error": 0.286}, "mean_coordination": {"mean": 4.552, "standard_error": 0.009}, "formation_energy_ev_per_atom": {"mean": -2.928, "standard_error": 0.005}, "r2scan_gap_ev": {"mean": 3.817, "standard_error": 0.127}, "hse06_gap_ev": {"mean": 4.942, "standard_error": 0.121}, "each_glass_density_g_per_cm3": [4.328, 4.196, 4.098, 4.14, 4.305, 4.269, 4.134, 4.126, 4.279, 4.072, 4.211, 4.227, 4.175, 4.163, 4.186, 4.122], "neighbours": {"Mg": {"O": {"number": 4.667, "distance_angstrom": 2.09}}, "Si": {"O": {"number": 4.001, "distance_angstrom": 1.626}}, "Ta": {"O": {"number": 5.294, "distance_angstrom": 1.963}}}, "small_cells": {"asked": 6, "relaxed": 6, "with_hse06": 6, "whose_relaxation_ended_early": 0, "with_crystalline_order": 0}, "run_times": ["a learned potential's quench at 7 K/ps in LAMMPS, 4 melts to a run, 4 runs (400 atoms): 3,526 to 3,594 s each on 4 vCPUs (AMD EPYC).", "a learned potential's quench of 6 small cells in LAMMPS (81 atoms): 170 s on 4 vCPUs (AMD EPYC).", "r²SCAN relaxation, 6 runs (79 to 81 atoms): 46 to 164 s each on 16 vCPUs (AMD EPYC, Intel Xeon).", "r²SCAN single point, 6 runs (79 to 81 atoms): 7 to 13 s each on 16 vCPUs (AMD EPYC).", "HSE06 single point, 6 runs (79 to 81 atoms): 20 to 25 s each on 16 vCPUs (AMD EPYC)."]}